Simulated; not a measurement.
{"formula": "ICl", "space_group": "P2_1/c", "property": "relaxed structure and ground state", "method": {"name": "LDA", "program": "dft", "in_general": "The crystal is relaxed with density functional theory in a plane-wave PAW code, using LDA, the local density approximation, with spin. DFT starts from a learned potential's guess (PET-MAD or PET-OMat) where that lies near the starting structure, and from the starting structure too where the guess goes far. A few collinear magnetic orders are tried wherever a moment survives, and the relaxation keeps the starting symmetry unless such an order lowers it. All this is at 0 K, for perfectly ordered crystals, without zero-point energy, spin–orbit coupling, a Hubbard U or long-range dispersion forces.", "caveats": ["Its PAW files were made for PBE, and in tests two programs' LDA formation energies typically differed by 0.01 eV per atom, and by 0.02 in oxides."]}, "structure": {"cell": {"a": 11.216, "b": 4.174, "c": 11.593, "beta": 118.15}, "sites": [["I", "4e", 0.1901, 0.1116, 0.1162], ["I", "4e", 0.3008, 0.6516, 0.8728], ["Cl", "4e", 0.0929, 0.1386, 0.386], ["Cl", "4e", 0.4852, 0.6073, 0.3525]], "relaxed_in": "LDA", "starting_structure": "a measured one from the Crystallography Open Database", "before_relaxation": {"space_group": "P2_1/c", "cell": {"a": 12.357, "b": 4.38, "c": 11.9, "beta": 117.45}, "sites": [["I", "4e", 0.179, 0.134, 0.091], ["I", "4e", 0.297, 0.632, 0.861], ["Cl", "4e", 0.084, 0.152, 0.378], ["Cl", "4e", 0.462, 0.642, 0.342]]}}, "values": {"volume_Å3_per_atom": 29.91, "density_g_per_cm3": 4.51, "formation_energy_eV_per_atom": -0.286, "band_gap_eV": 1.45, "least_direct_gap_eV": 1.53, "magnetic_order": "none"}, "measured": ["Measured at an unlisted temperature: a = 12.357 Å, b = 4.380 Å, c = 11.900 Å and β = 117.45° (Wyckoff, Crystal Structures, volume 1, 1963; COD 9008992). The relaxed volume is 16.3% smaller. In the measured cell, the relaxed fractional coordinates put every atom within 0.30 Å of its measured place. One I atom's nearest Cl in the measured crystal lies at 2.44 Å, and in the relaxed one those two lie 2.58 Å apart. Either the calculation or the measurement may be at fault, since published coordinates are often much less sure than the cell."], "notes_on_the_results": {"notes": ["Relaxed ICl: space group P2_1/c, 16 atoms in the primitive cell, 29.91 Å³ per atom, 4.51 g/cm³", "Neighbours: I1 has 1 Cl at 2.58 Å and 1 I at 2.85 Å (Cl–I–I 179°). I2 has 2 Cl at 2.41 and 2.70 Å and 1 I at 2.85 Å. Cl1 has 2 I at 2.58 and 2.70 Å (107° apart). Cl2 has 1 I at 2.41 Å.", "The strongest bonds, judged by their lengths, form chains, and the shortest contact between those is Cl–Cl at 3.29 Å.", "DFT ends in this structure both from the starting structure and from a learned potential's guess.", "Formation energy: −0.286 eV per atom, from solid I₂ (space group Cmce) and Cl₂ molecules.", "Magnetism: no moments survive from a start with parallel spins.", "Band gap (LDA): 1.45 eV, indirect, from a point near k = (0.13, 0, −0.4) to a point near k = (0.53, 0, −0.4). At their nearest, the two edges' k-points lie 0.19 Å⁻¹ apart. The least direct gap is 1.53 eV, at a point near k = (0.34, 0, −0.57). Here k is in the reciprocal axes of the conventional cell."]}, "run_times": {"this_calculation": ["LDA single point, 2 runs (16 atoms, spin-polarised): 11 s (18 k-points) and 12 s (24 k-points) on 4 vCPUs (AMD EPYC).", "LDA relaxation, 4 runs (16 atoms): from 6 s (15 k-points, 2 steps) to 27 s (18 k-points, 15 steps) on 4 vCPUs (AMD EPYC), summing to 62 s.", "LDA relaxation (16 atoms, 80 k-points, 2 steps): 12 s on 16 vCPUs (Intel Xeon).", "LDA single point with band energies, 2 runs (16 atoms, 24 k-points): 8 s (bands at 73 k-points) and 10 s (bands at 44 k-points) on 16 vCPUs (AMD EPYC).", "LDA single point with band energies, 2 runs (16 atoms, 24 k-points): 8 s (bands at 11 k-points) and 12 s (bands at 33 k-points) on 4 vCPUs (AMD EPYC).", "Together these used 15 vCPU-minutes."]}}